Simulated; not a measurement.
{"material": "HfO2 with Y on 12.5% of the cation sites, Ce on 6.25% of the cation sites and compensating vacancies on 3.12% of the O sites, stress-free", "wanted": "its permittivity, stiffness and piezoelectric constants", "series": ["Fluorite oxides with 4 Y on cation sites, 2 Ce on cation sites and 2 anion vacancies, in a cell of 32 formula units, stress-free: the host changes", "HfO2 with 4 X on cation sites, 2 Ce on cation sites and 2 anion vacancies, in a cell of 32 formula units, stress-free: the element X changes", "HfO2 with 4 Y on cation sites, 2 X on cation sites and 2 anion vacancies, in a cell of 32 formula units, stress-free: the element X changes", "HfO2 with 2n Y on cation sites, n Ce on cation sites and n anion vacancies, in a cell of 32 formula units, stress-free: the number n changes"], "method": "Plane-wave PAW DFT in our DFT code, at 0 K, in a neutral periodic cell of 32 formula units, Hf26Y4Ce2O62, with a smooth cutoff centred at 570 eV (510 in HSE06). Structures were searched with the learned potential PET-MAD, and relaxed on the forces of r²SCAN+rVV10. The cations are in one fixed quasi-random arrangement. Vacancies and guest anions are on the lowest sites that a search of each stress-free phase found. The search for the tetragonal phase leans against forms in which Hf and Zr lose their eighth bond, so such a form can lie lower. The cell's edges are relaxed and its angles held, but for the monoclinic one. Values in r²SCAN, PBEsol, LDA and HSE06 are each relaxed again in that functional, on its own lattice. Gaps are between the last filled and the first empty level on four k-points that include Γ, after a search for lower electronic states. Optical permittivities and Born charges are by perturbation theory, on k-points that our DFT code refines. The ions' harmonic response, the stiffness and the Berry phases are by finite differences on the k-point (¼, ¼, ¼), and in HSE06 on those four points.", "definitions": "Permittivities are relative and at fixed strain, stiffnesses are at fixed field, and piezoelectric constants are the proper ones. All are those of one domain, with no part from moving walls, hopping defects or a change of phase. Axes 1, 2 and 3 are x, y and z, which lie along or near each cell's a, b and c. In the polar phase a is the long axis, and c points along the polarisation as counted from the fluorite structure. The tetragonal phase has a cell like the fluorite's, and its fourfold axis is that of its largest shift, which is usually a. d33f is along c, with the plane across it clamped. A mean is a third of the trace. The effective polar frequency is that at which one vibration with all the Born charges' strength would give the ions' part of the permittivity. The shifts are means along axis 3, for a field or a strain along it, and linearity is tested only there. Coordinations are Hoppe's effective ones.", "known_errors": ["Mean errors of r²SCAN+rVV10 against measurements at room temperature, with marks that were set beforehand: monoclinic and polar fluorites' static permittivity, 17% on 4 values (mark 25%); bulk yttria-stabilised zirconia's static permittivity, 21% on 4 values (mark 20%) and 44% on 1 change with doping, which misses; doped tetragonal and cubic films' static permittivity, 41% on 6 values (mark 25%), which misses; yttria-stabilised zirconia's optical permittivity, 9% on 1 value (mark 10%).", "For HfO2 and its alloys alone, the sizes were off by these amounts: static permittivity −31 to +145% (8 values).", "For ZrO2 and its alloys alone, the sizes were off by these amounts: static permittivity −11 to +27% (6 values); optical permittivity +9% (1 value).", "Laboratories differ by up to about half on these permittivities. Stiffnesses, piezoelectric constants, strained films and uncompensated vacancies weren't checked against measurements.", "Against denser k-meshes, in one or two doped cells, the semilocal permittivities, stiffnesses and e33 moved by 0.2% at most, and the shears' e by under 2%, but the one k-point splits tetragonal HfO2's two equal principal values by up to 6%.", "In 16 polar cells VASP, along our DFT code's patterns of shifts, differed on average by 2.9% in the ions' part of ε33, 3.7% in e33 and 0.6% in C33.", "In 3 doped hafnias, the standard deviation between two or three quasi-random arrangements was 0 to 2% in the monoclinic phase's mean static permittivity, 1 to 5% in the polar one's, 18 to 39% in the tetragonal one's and 7 to 43% in e33.", "In 5 doped zirconias, the standard deviation between two or three quasi-random arrangements was 0 to 1% in the monoclinic phase's mean static permittivity, 1 to 10% in the polar one's, 2 to 7% in the tetragonal one's and 3 to 32% in e33."], "doubts": ["Some of these results are doubtful; see the notes after them."], "phases": {"polar orthorhombic (Pca2₁)": {"mean_static_permittivity": {"r²SCAN+rVV10": 25.6, "r²SCAN": 26.9, "PBEsol": 27.4, "LDA": 26.1, "HSE06": 26.3}, "static_permittivity_11_22_33": {"r²SCAN+rVV10": [20.9, 26.2, 29.6], "r²SCAN": [21.6, 27.2, 31.9], "PBEsol": [22.3, 28.3, 31.5], "LDA": [21.1, 27.4, 29.6], "HSE06": [20.9, 25.8, 32.3]}, "mean_optical_permittivity": {"r²SCAN+rVV10": 4.76, "r²SCAN": 4.74, "PBEsol": 5.19, "LDA": 5.2, "HSE06": 4.38}, "e33_C_per_m2": {"r²SCAN+rVV10": -0.51, "r²SCAN": -0.45, "PBEsol": -0.51, "LDA": -0.64, "HSE06": -0.47}, "e31_C_per_m2": {"r²SCAN+rVV10": -0.2, "r²SCAN": -0.22, "PBEsol": -0.17, "LDA": -0.11, "HSE06": -0.01}, "e32_C_per_m2": {"r²SCAN+rVV10": -0.74, "r²SCAN": -0.72, "PBEsol": -0.73, "LDA": -0.81, "HSE06": -0.64}, "e15_C_per_m2": {"r²SCAN+rVV10": 0.19, "r²SCAN": 0.16, "PBEsol": 0.22, "LDA": 0.3, "HSE06": 0.12}, "e24_C_per_m2": {"r²SCAN+rVV10": 0.54, "r²SCAN": 0.59, "PBEsol": 0.56, "LDA": 0.53, "HSE06": 0.58}, "d33_pm_per_V": {"r²SCAN+rVV10": -0.9, "r²SCAN": -1.0, "PBEsol": -1.0, "LDA": -1.2, "HSE06": -1.5}, "d31_pm_per_V": {"r²SCAN+rVV10": 1.0, "r²SCAN": 1.8, "PBEsol": 1.1, "LDA": 1.1, "HSE06": 4.0}, "d32_pm_per_V": {"r²SCAN+rVV10": -1.7, "r²SCAN": -1.7, "PBEsol": -1.8, "LDA": -2.0, "HSE06": -1.7}, "d15_pm_per_V": {"r²SCAN+rVV10": 3.5, "r²SCAN": 3.1, "PBEsol": 4.4, "LDA": 5.6, "HSE06": 2.2}, "d24_pm_per_V": {"r²SCAN+rVV10": 7.8, "r²SCAN": 9.8, "PBEsol": 8.5, "LDA": 6.6, "HSE06": 11.3}, "d33f_pm_per_V": {"r²SCAN+rVV10": -1.24, "r²SCAN": -1.11, "PBEsol": -1.31, "LDA": -1.58, "HSE06": -1.16}, "C11_C22_C33_GPa": {"r²SCAN+rVV10": [364, 411, 401], "r²SCAN": [345, 404, 395], "PBEsol": [349, 393, 384], "LDA": [384, 416, 407], "HSE06": [341, 411, 401]}, "C23_C13_C12_GPa": {"r²SCAN+rVV10": [138, 116, 136], "r²SCAN": [133, 108, 127], "PBEsol": [133, 113, 131], "LDA": [145, 128, 147], "HSE06": [132, 104, 124]}, "C44_C55_C66_GPa": {"r²SCAN+rVV10": [71, 64, 72], "r²SCAN": [67, 60, 64], "PBEsol": [67, 58, 69], "LDA": [74, 62, 77], "HSE06": [64, 60, 60]}, "Hill_bulk_and_shear_moduli_GPa": {"r²SCAN+rVV10": [216, 89], "r²SCAN": [207, 84], "PBEsol": [208, 84], "LDA": [227, 90], "HSE06": [205, 81]}, "gap_eV": {"r²SCAN+rVV10": 2.07, "r²SCAN": 2.04, "PBEsol": 1.8, "LDA": 1.83, "HSE06": 3.66}, "lattice_constants_A": {"r²SCAN+rVV10": [5.226, 5.109, 5.12], "r²SCAN": [5.243, 5.12, 5.134], "PBEsol": [5.219, 5.105, 5.115], "LDA": [5.17, 5.065, 5.072], "HSE06": [5.238, 5.119, 5.131]}, "what_explains_them_in_r²SCAN+rVV10": {"volume_per_cation_site_A3": 34.17, "density_g_per_cm3": 9.519, "by_element": {"Y": {"coordination": 6.7, "bond_A": 2.289, "bader_charge_e": 2.25, "mean_born_charge_e": 3.94, "shift_against_O_pm_per_MV_per_cm": 1.3, "shift_against_O_pm_per_percent_of_strain": -0.41}, "Hf": {"coordination": 6.6, "bond_A": 2.128, "bader_charge_e": 2.73, "mean_born_charge_e": 5.19, "shift_against_O_pm_per_MV_per_cm": 1.07, "shift_against_O_pm_per_percent_of_strain": -0.43}, "Ce": {"coordination": 7.6, "bond_A": 2.315, "bader_charge_e": 2.41, "mean_born_charge_e": 5.25, "shift_against_O_pm_per_MV_per_cm": 0.96, "shift_against_O_pm_per_percent_of_strain": -0.73}, "O": {"coordination": 3.4, "bond_A": 2.152, "bader_charge_e": -1.37, "mean_born_charge_e": -2.6}}, "largest_shear_stress_that_the_held_shape_leaves_GPa": 1.4, "anions'_mean_polar_shift_A": 0.161, "vacancies'_and_guest_anions'_sites": [{"what": "anion vacancy", "bonded_sites": ["Hf", "Hf", "Y"], "nearest_dopant_A": 2.2, "nearest_vacancy_A": 5.8}, {"what": "anion vacancy", "bonded_sites": ["Hf", "Hf", "Y"], "nearest_dopant_A": 2.0, "nearest_vacancy_A": 5.8}], "effective_polar_frequency_per_cm": 267, "ions'_part_of_the_permittivity_33": {"linear": 24.8, "between fields of ±1 MV/cm": 25.1}, "with_the_ions_clamped": {"e33_C_per_m2": 0.38, "C33_GPa": 443}, "ions'_part_of_e33_C_per_m2": {"linear": -0.88, "between strains of ±0.5%": -0.89}}}, "tetragonal (P4₂/nmc)": {"mean_static_permittivity": {"r²SCAN+rVV10": 41.3, "r²SCAN": 26.4, "PBEsol": 40.4, "LDA": 32.2, "HSE06": 25.3}, "static_permittivity's_principal_values": {"r²SCAN+rVV10": [22.2, 35.6, 66.2], "r²SCAN": [22.2, 27.0, 30.1], "PBEsol": [23.8, 36.9, 60.6], "LDA": [23.1, 33.6, 39.9], "HSE06": [21.6, 26.2, 28.1]}, "mean_optical_permittivity": {"r²SCAN+rVV10": 4.79, "r²SCAN": 4.74, "PBEsol": 5.22, "LDA": 5.25, "HSE06": 4.39}, "Hill_bulk_and_shear_moduli_GPa": {"r²SCAN+rVV10": [159, 52]}, "gap_eV": {"r²SCAN+rVV10": 2.15, "r²SCAN": 2.05, "PBEsol": 1.9, "LDA": 1.97, "HSE06": 3.68}, "lattice_constants_A": {"r²SCAN+rVV10": [5.174, 5.119, 5.118], "r²SCAN": [5.216, 5.124, 5.149], "PBEsol": [5.164, 5.114, 5.113], "LDA": [5.111, 5.071, 5.067], "HSE06": [5.209, 5.122, 5.145]}, "share_of_Hf_and_Zr_with_eight_bonds_of_those_that_vacancies_allow": {"r²SCAN+rVV10": 0.67, "r²SCAN": 0.15, "PBEsol": 0.67, "LDA": 0.72, "HSE06": 0.21}, "what_explains_them_in_r²SCAN+rVV10": {"volume_per_cation_site_A3": 33.89, "density_g_per_cm3": 9.599, "by_element": {"Y": {"coordination": 7.3, "bond_A": 2.307, "bader_charge_e": 2.26, "mean_born_charge_e": 3.95, "shift_against_O_pm_per_MV_per_cm": 1.35}, "Hf": {"coordination": 6.6, "bond_A": 2.135, "bader_charge_e": 2.73, "mean_born_charge_e": 5.23, "shift_against_O_pm_per_MV_per_cm": 2.3}, "Ce": {"coordination": 7.7, "bond_A": 2.319, "bader_charge_e": 2.41, "mean_born_charge_e": 5.24, "shift_against_O_pm_per_MV_per_cm": 1.56}, "O": {"coordination": 3.4, "bond_A": 2.159, "bader_charge_e": -1.37, "mean_born_charge_e": -2.62}}, "largest_shear_stress_that_the_held_shape_leaves_GPa": 1.6, "anions'_mean_tetragonal_shift_along_a_b_c_A": [0.2, 0.03, 0.04], "vacancies'_and_guest_anions'_sites": [{"what": "anion vacancy", "bonded_sites": ["Hf", "Hf", "Hf", "Hf"], "nearest_dopant_A": 4.2, "nearest_vacancy_A": 3.3}, {"what": "anion vacancy", "bonded_sites": ["Hf", "Hf", "Hf", "Y"], "nearest_dopant_A": 2.1, "nearest_vacancy_A": 3.3}], "effective_polar_frequency_per_cm": 202, "ions'_part_of_the_permittivity_33": {"linear": 31.3, "between fields of ±1 MV/cm": 50.7}}}, "monoclinic (P2₁/c)": {"mean_static_permittivity": {"r²SCAN+rVV10": 18.1, "r²SCAN": 18.4, "PBEsol": 18.8, "LDA": 18.0, "HSE06": 17.6}, "static_permittivity's_principal_values": {"r²SCAN+rVV10": [16.3, 18.0, 20.0], "r²SCAN": [16.5, 18.4, 20.3], "PBEsol": [16.9, 18.8, 20.8], "LDA": [16.3, 17.9, 20.0], "HSE06": [15.8, 17.6, 19.3]}, "mean_optical_permittivity": {"r²SCAN+rVV10": 4.56, "r²SCAN": 4.53, "PBEsol": 4.94, "LDA": 4.97, "HSE06": 4.2}, "Hill_bulk_and_shear_moduli_GPa": {"r²SCAN+rVV10": [193, 86]}, "gap_eV": {"r²SCAN+rVV10": 2.13, "r²SCAN": 2.12, "PBEsol": 1.91, "LDA": 1.94, "HSE06": 3.93}, "lattice_constants_A": {"r²SCAN+rVV10": [5.348, 5.184, 5.196], "r²SCAN": [5.367, 5.202, 5.207], "PBEsol": [5.343, 5.186, 5.199], "LDA": [5.293, 5.141, 5.158], "HSE06": [5.367, 5.209, 5.204]}, "what_explains_them_in_r²SCAN+rVV10": {"angles_deg": [90.0, 90.0, 98.7], "volume_per_cation_site_A3": 35.6, "density_g_per_cm3": 9.137, "by_element": {"Y": {"coordination": 6.6, "bond_A": 2.272, "bader_charge_e": 2.25, "mean_born_charge_e": 3.94, "shift_against_O_pm_per_MV_per_cm": 0.57}, "Hf": {"coordination": 6.5, "bond_A": 2.121, "bader_charge_e": 2.71, "mean_born_charge_e": 5.09, "shift_against_O_pm_per_MV_per_cm": 0.53}, "Ce": {"coordination": 6.7, "bond_A": 2.268, "bader_charge_e": 2.4, "mean_born_charge_e": 5.28, "shift_against_O_pm_per_MV_per_cm": 0.6}, "O": {"coordination": 3.3, "bond_A": 2.142, "bader_charge_e": -1.36, "mean_born_charge_e": -2.56}}, "largest_shear_stress_that_the_held_shape_leaves_GPa": 0.2, "vacancies'_and_guest_anions'_sites": [{"what": "anion vacancy", "bonded_sites": ["Hf", "Hf", "Y"], "nearest_dopant_A": 2.2, "nearest_vacancy_A": 6.2}, {"what": "anion vacancy", "bonded_sites": ["Hf", "Hf", "Hf"], "nearest_dopant_A": 3.6, "nearest_vacancy_A": 6.2}], "effective_polar_frequency_per_cm": 325, "ions'_part_of_the_permittivity_33": {"linear": 13.4, "between fields of ±1 MV/cm": 13.4}}}}, "changes": {"from": "HfO2, stress-free", "the polar phase's mean static permittivity": {"r²SCAN+rVV10": 4.7, "r²SCAN": 5.3, "PBEsol": 5.1, "LDA": 5.0, "HSE06": 5.5, "methods_agree_on_the_sign": "yes"}, "the polar phase's e33, in C/m²": {"r²SCAN+rVV10": 0.89, "r²SCAN": 0.82, "PBEsol": 0.83, "LDA": 0.83, "HSE06": 0.83, "methods_agree_on_the_sign": "yes"}, "the polar phase's d33 with its plane clamped, in pm/V": {"r²SCAN+rVV10": 2.18, "r²SCAN": 1.99, "PBEsol": 2.11, "LDA": 2.06, "HSE06": 1.95, "methods_agree_on_the_sign": "yes"}, "the tetragonal phase's mean static permittivity": {"r²SCAN+rVV10": -38.3, "r²SCAN": -95.7, "PBEsol": -45.0, "LDA": -24.0, "HSE06": -56.0, "methods_agree_on_the_sign": "yes"}, "the monoclinic phase's mean static permittivity": {"r²SCAN+rVV10": 0.8, "r²SCAN": 0.8, "PBEsol": 0.6, "LDA": 0.5, "HSE06": 0.6, "methods_agree_on_the_sign": "yes"}}, "r²SCAN+rVV10_structure_of_the_polar_phase": {"cell_A": [[10.451, 0.0, 0.0], [0.0, 10.218, 0.0], [0.0, 0.0, 10.24]], "fractional_positions": {"Y": "0.9945 0.9822 0.9944; 0.5037 0.4936 0.4991; 0.5021 0.2558 0.2396; 0.2610 0.4892 0.7426", "Hf": "0.9857 0.9948 0.5055; 0.9970 0.7542 0.7450; 0.0172 0.7568 0.2581; 0.9814 0.4837 0.0095; 0.9962 0.4933 0.4968; 0.0135 0.2561 0.7497; 0.0140 0.2469 0.2472; 0.7624 0.9940 0.7495; 0.7704 0.9894 0.2517; 0.7351 0.7573 0.0106; 0.7346 0.7614 0.5018; 0.7616 0.4850 0.2544; 0.7374 0.2514 0.0008; 0.7355 0.2507 0.4910; 0.4822 0.0035 0.9914; 0.4895 0.9938 0.4986; 0.5134 0.7667 0.2432; 0.4985 0.4906 0.9984; 0.5150 0.2582 0.7468; 0.2649 0.0072 0.7378; 0.2676 0.9922 0.2567; 0.2563 0.7557 0.0231; 0.2351 0.7603 0.5167; 0.2382 0.4964 0.2448; 0.2350 0.2630 0.0005; 0.2380 0.2640 0.4941", "Ce": "0.7633 0.4997 0.7453; 0.4997 0.7532 0.7552", "O": "0.8492 0.8477 0.8681; 0.8820 0.8634 0.6231; 0.8690 0.8508 0.3764; 0.8876 0.8412 0.1297; 0.9399 0.5947 0.8448; 0.8611 0.6183 0.5802; 0.9201 0.5940 0.3251; 0.8247 0.5906 0.0803; 0.8731 0.3473 0.8810; 0.8923 0.3607 0.6218; 0.8670 0.3585 0.3784; 0.8800 0.3529 0.1317; 0.9325 0.0842 0.8074; 0.8192 0.0909 0.5701; 0.9365 0.0850 0.3280; 0.8189 0.0896 0.0804; 0.6127 0.8959 0.8820; 0.6336 0.8904 0.6240; 0.6203 0.8884 0.3781; 0.6366 0.8897 0.1317; 0.6456 0.6367 0.8678; 0.6188 0.6381 0.6159; 0.6441 0.6393 0.3517; 0.5765 0.6516 0.0955; 0.6121 0.3859 0.8737; 0.6398 0.3757 0.6219; 0.6244 0.3827 0.3676; 0.6376 0.3949 0.1170; 0.6840 0.1579 0.8214; 0.5703 0.1516 0.5734; 0.6842 0.1456 0.3255; 0.5718 0.1592 0.0583; 0.3450 0.8789 0.8810; 0.3803 0.8748 0.6235; 0.3662 0.8369 0.3762; 0.3926 0.8771 0.1216; 0.3627 0.6186 0.9035; 0.3609 0.6275 0.6015; 0.3498 0.6455 0.1853; 0.3758 0.3509 0.8731; 0.3837 0.3520 0.6201; 0.3534 0.3904 0.3697; 0.3701 0.3908 0.1141; 0.4311 0.0935 0.8160; 0.3201 0.0984 0.5698; 0.4297 0.0774 0.3310; 0.3267 0.1110 0.0887; 0.1114 0.8131 0.8895; 0.1283 0.8908 0.6372; 0.1193 0.8881 0.3856; 0.1450 0.8810 0.1385; 0.1084 0.6354 0.6289; 0.1594 0.6346 0.3764; 0.1036 0.6299 0.1034; 0.1138 0.3915 0.8768; 0.1323 0.3824 0.6144; 0.1068 0.3823 0.3689; 0.1276 0.3854 0.1248; 0.1751 0.1494 0.8364; 0.0763 0.1510 0.5795; 0.1853 0.1562 0.3263; 0.0758 0.1581 0.0804"}}, "notes_on_the_results": {"doubts": ["In every method the polar cell lies 40 to 42% of the way from the pure phase to the tetragonal phase, so its piezoelectric constants can be far from an undistorted one's.", "In every method the tetragonal cell has distorted with the cell's own period, and only 15 to 72% of the Hf and Zr that could have eight bonds keep them. That can halve its permittivity.", "The tetragonal phase's ions don't respond linearly to fields of ±1 MV/cm in r²SCAN+rVV10, so its linear values may hold only for much smaller ones.", "The methods disagree widely on the tetragonal phase's mean static permittivity: from 25.3 to 41.3."]}, "run_times": ["one phase's search with PET-MAD, and its r²SCAN+rVV10 relaxations in our DFT code, 6 runs (94 atoms): 729 to 3,136 s each on 8 vCPUs (AMD EPYC).", "r²SCAN+rVV10 relaxations and responses to fields and strains, for 3 phases, in our DFT code (94 atoms): 9,504 s on 16 vCPUs (Intel Xeon Platinum 8488C).", "the phases relaxed again in r²SCAN, in our DFT code, with steps from PET-MAD (94 atoms): 261 s on 8 vCPUs (AMD EPYC).", "r²SCAN relaxations and responses to fields and strains, for 3 phases, in our DFT code (94 atoms): 3,754 s on 16 vCPUs (Intel Xeon 6975P-C).", "the phases relaxed again in PBEsol, in our DFT code, with steps from PET-MAD (94 atoms): 144 s on 8 vCPUs (AMD EPYC).", "PBEsol relaxations and responses to fields and strains, for 3 phases, in our DFT code (94 atoms): 2,387 s on 16 vCPUs (Intel Xeon 6975P-C).", "the phases relaxed again in LDA, in our DFT code, with steps from PET-MAD (94 atoms): 181 s on 8 vCPUs (AMD EPYC).", "LDA relaxations and responses to fields and strains, for 3 phases, in our DFT code (94 atoms): 2,860 s on 16 vCPUs (AMD EPYC 9755).", "HSE06 relaxations and responses to fields and strains, for 3 phases, in our DFT code (94 atoms): 638 s on one H100."]}